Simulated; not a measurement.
{"fragment": "CH3CCH3", "formula": "C3H6", "face": "W(110)", "about": "Part of a network of reactions for the thermal atomic layer deposition of W on itself. The slab was cut from the crystal at rev-vdW-DF2's lattice (a = 3.172 Å), and is 6.7 Å thick, with its lowest 50% of atoms held. In rev-vdW-DF2's tests of this slab with Cl, CO and an adatom, a finer k-mesh than the energies' moved an energy of adsorption by up to 0.04 eV (2.1%), a wider cell (where the site was the same) by 0.010 eV (0.5%), and more held layers by 0.02 eV (0.8%), where the percentages are of those energies' mean size.", "method": "Plane-wave PAW DFT. rev-vdW-DF2 made the structures and vibrations, from starts that learned potentials proposed, and r²SCAN+rVV10, optB88-vdW and RPBE are single points on those structures. optB88-vdW is close kin to rev-vdW-DF2, so their agreement shows little, and RPBE has no dispersion, so it binds large fragments too weakly. A star marks what is adsorbed. Each fragment is alone in its cell on a clean face, where a film that grows is crowded and rough. Energies are electronic, with no zero-point energy unless they say so. The slab is W64, with its lowest 32 atoms held, in a cell of 1.14 nm² by 22.5 Å, with a dipole correction. Its k-mesh is 3×3 for structures and 3×3 for energies, which are extrapolated from a Gaussian smearing of 0.2 eV. Each energy had a search for lower electronic states. rev-vdW-DF2's also tested for a magnet, and the other methods have spin only where it found one. Free molecules and solids were relaxed in rev-vdW-DF2 too, in cells and meshes of their own, and each method has one cutoff for them and the slab. Atoms count as bonded within 1.22 times the sum of their covalent radii plus 0.1 Å, and hollows of different stacking aren't told apart. Wavenumbers are with the slab held still, so by the reduced mass the stretch of a bond to one of its atoms is too low, by up to about half where that atom is much the lighter.", "search": "The learned potential PET-MAD relaxed 112 starts, which were made by docking it at random sites. It then tried 64 changes to the lowest. Another learned potential relaxed 144 more starts. DFT relaxed 5 of the proposed structures.", "known_errors": ["Against 9 binding energies of H, O and small molecules on Ru, Rh and Ir, derived from measurements, the mean absolute error was 0.33 eV (29% of the mean size) in rev-vdW-DF2, 0.49 (43%) in r²SCAN+rVV10, 0.33 (29%) in optB88-vdW and 0.29 (25%) in RPBE. In rev-vdW-DF2, all of them were too strong. RPBE's error is mostly that of NH₃ and two alkanes, which it binds too weakly or not at all. In rev-vdW-DF2, 7 differences between them of over 0.2 eV (0.61 on average) were 25% off, and 100% had the right sign. So rev-vdW-DF2 missed our pass mark (0.2 eV and 25%, with differences under 50% off and 85% right in sign). Trends between faces are barely tested. No measured case had a halogen, a precursor or a large ligand, or was on Mo or a compound.", "A random 75 early fragments were searched again, about three times as hard and from another seed. In rev-vdW-DF2 that found a state over 0.1 eV lower (3% of a mean formation energy) in 6 of them, by at most 0.8 eV. The larger ones among them had had about 50 to 65 starts on PET-MAD, where later ones have 112."], "first_starts_that_became_something_else_on_PET-MAD": {"CH3CCH* + 2 H*": 1}, "formation_energy_eV": {"reaction": "3 CH4(g) → CH3CCH3* + 3 H2(g)", "rev-vdW-DF2": 1.5, "r²SCAN+rVV10": 1.48, "optB88-vdW": 1.66, "RPBE": 2.79, "range": "1.31 eV, 71% of their mean size (0.18 eV without RPBE)", "signs": "agree"}, "in_rev-vdW-DF2": {"bonded": "C to 1 W (×2); H to 1 W (×2); C to 3 W", "bonds_to_the_slab_Å": {"C1–W(s)": [2.57], "H4–W(s)": [2.12], "C5–W(s)": [2.2, 2.29, 2.38], "C6–W(s)": [2.41], "H8–W(s)": [1.95]}, "own_bonds_Å": {"C1–H2": 1.1, "C1–H3": 1.1, "C1–H4": 1.14, "C1–C5": 1.53, "C5–C6": 1.51, "C6–H7": 1.11, "C6–H8": 1.21, "C6–H9": 1.14}, "bader_charge_e": -0.8, "bader_charges_e": {"C1": -0.04, "H2": 0.04, "H3": 0.02, "H4": -0.04, "C5": -0.65, "C6": -0.13, "H7": 0.07, "H8": -0.05, "H9": -0.03}, "work_function_eV": {"clean": 5.02, "with_it": 4.29}, "d_band_centre_of_the_bonded_atoms_when_clean_eV": 0.0, "largest_move_of_a_slab_atom_Å": 0.09, "wavenumbers_cm-1": "123 151 206 250 286 304 367 409 497 834 897 956 992 1047 1095 1134 1309 1377 1433 1487 1591 1806 2491 2543 2904 2926 2992", "poses_and_their_eV_above_it_on_the_structures_mesh": [["C to 1 W (×2); H to 1 W (×2); C to 3 W", 0.0], ["C to 1 W (×2); H to 1 W (×2); C to 3 W", 0.02], ["C to 1 W; H to 1 W; C to 3 W", 0.09]], "structure_Å": "C1 0.00 0.00 2.57; H2 -0.53 -0.76 3.17; H3 0.52 0.72 3.22; H4 0.84 -0.61 2.10; C5 -0.95 0.70 1.59; C6 -1.50 1.98 2.16; H7 -1.30 2.10 3.24; H8 -1.03 3.04 1.82; H9 -2.63 2.12 2.09; W(s) 0.51 -0.16 0.05; W(s) -2.26 -0.18 0.05; W(s) -0.39 2.44 0.08"}, "run_times": ["a search for a fragment's poses with the learned potential PET-MAD (73 atoms): 345 s on 16 vCPUs (Intel Xeon).", "relaxations with a learned potential, and not DFT (73 atoms): 26 s on one shared H100.", "rev-vdW-DF2 relaxation of a slab, 6 runs (64 to 73 atoms): 78 to 683 s each on 16 vCPUs (AMD EPYC, Intel Xeon).", "rev-vdW-DF2 single point on a slab, with a search for lower electronic states, 3 runs (64 to 73 atoms): 35 to 337 s each on 16 vCPUs (AMD EPYC).", "r²SCAN+rVV10 single point on a slab, with a search for lower electronic states, 2 runs (64 to 73 atoms): 196 to 523 s each on 16 vCPUs (Intel Xeon).", "optB88-vdW single point on a slab, with a search for lower electronic states, 2 runs (64 to 73 atoms): 75 to 104 s each on 16 vCPUs (AMD EPYC, Intel Xeon).", "RPBE single point on a slab, with a search for lower electronic states, 2 runs (64 to 73 atoms): 36 to 99 s each on 16 vCPUs (AMD EPYC, Intel Xeon).", "rev-vdW-DF2 force constants of an adsorbate by finite differences in the DFT code, 2 runs (73 atoms): 1,034 to 1,440 s each on 16 vCPUs (AMD EPYC, Intel Xeon)."]}